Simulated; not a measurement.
{"formula": "Ba2NF", "space_group": "R-3m", "property": "large polarons", "method": {"name": "r²SCAN, by Fröhlich's model and Feynman's solution of it, from the band masses, the Born charges and the vibrations at Γ", "program": "dft", "known_error": "In our tests on six simple semiconductors and halides, the electrons' coupling lay within 20% of the value that follows from measurements in five (listed by Devreese, arXiv:cond-mat/0004497) and was half of it in CuCl (whose measured phonon we took from memory), and holes, edges of d or f bands and compounds of Pb, Bi or Po weren't tested."}, "notes": ["Masses are in electron masses, at the polar phonons' energy from each band edge, and α is the Fröhlich coupling. The model leaves out short-range forces, which can trap a carrier whatever its α.", "Here k is in the reciprocal vectors of the cell that is given.", "The remaining notes are on the crystal's structure and ground state.", "The gap in r²SCAN is typically 20 to 30% too narrow, by our tests."], "caution": "Some of these results are doubtful; see the notes after them.", "values": {"electron_frohlich_coupling": 2.8, "electron_polaron_binding_meV": 122, "electron_polaron_mass_m_e": 1.1, "hole_frohlich_coupling": 8.04, "hole_polaron_binding_meV": null, "hole_polaron_mass_m_e": null, "mean_longitudinal_polar_phonon_meV": 42}, "structure": {"cell": {"a": 3.995, "c": 19.915}, "sites": [["Ba", "6c", 0, 0, 0.2578], ["N", "3a", 0, 0, 0], ["F", "3b", 0, 0, 0.5]], "relaxed_in": "r²SCAN", "starting_structure": "a calculated one from the Materials Project"}, "ground_state": {"method": "r²SCAN", "program": "dft", "energy_above_hull_meV_per_atom": 0, "magnetic_order": "none"}, "notes_on_the_results": {"notes": ["ε∞ is 4.82 and ε₀ is too large to be sure of, and 1/ε∞ − 1/ε₀, as a mean over directions, is 0.199. The longitudinal polar modes that screen most lie between 32 and 53 meV.", "Electrons, at the zone-boundary point k = (0, 0.5, 1): the conductivity mass is 0.57, and α uses ⟨√m⟩² = 0.60. Summed over the polar modes, α is 2.80, and with a mean phonon of 42 meV the length √(ħ/2mω) is 12.3 Å. The polaron is bound by 122 meV, and its mass is 1.1.", "Holes, at the zone-boundary point k = (0, 0.5, 1): the conductivity mass is 4.0, and α uses ⟨√m⟩² = 4.8. Summed over the polar modes, α is 8.04, and with a mean phonon of 41 meV the length √(ħ/2mω) is 4.4 Å. The polaron is bound by 405 meV, and its mass is 220. With the band's anisotropy, the coupling adds to the polaron's mass, to first order, as α = 11.00 would in a round band. By direction and band, the masses run from about 1.5 to 15 or more, so one mass stands for them only roughly. The polaron's binding and mass count as no value, since so strongly coupled a carrier may well trap itself and hop, which a large polaron's model doesn't describe.", "Each band within 0.12 eV of an edge is calculated out to 0.4 Å⁻¹ from it, and interpolated smoothly between the calculated directions. The conductivity mass is from the carriers' mean squared speed in those bands, by Boltzmann's weights. Their kT is set to two fifths of the phonons' energy, so that a parabolic band's current would be carried at that energy.", "For the coupling and the range of masses, a band is taken as a parabola in each direction, which understates α and the polaron's mass where it flattens further out. Where it doesn't reach the phonons' energy, the parabola is fitted where it comes nearest to that, and is rough. In the coupling, a split-off band counts by its Boltzmann factor at 300 K, or is left out if it's over 0.04 eV away and flat in some direction. A polaron's mass is the conductivity mass times the factor that Feynman's whole solution gives for the ellipsoid that best fits its band.", "With so narrow a calculated gap, ε∞ and a light band's mass can be far off, and the polarons' values with them.", "The remaining notes are on the crystal's structure and ground state.", "Learned potentials relaxed some other structures of this formula and put them higher, and DFT didn't calculate them, so one may still be lower."]}, "run_times": {"this_property": ["r²SCAN DFPT Γ-point phonons, permittivity and Born charges with their ground state (4 atoms, 256 k-points, 256-point k-mesh for the field's response in a reduced basis): 51 s on 16 vCPUs (Intel Xeon).", "r²SCAN single point with band energies (4 atoms, 108 k-points, bands at 98 k-points): 4 s on 4 vCPUs (AMD EPYC).", "Together these used 14 vCPU-minutes."]}}